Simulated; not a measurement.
{"formula": "C14H8N6Ni2", "space_group": "C2/c", "property": "band gap", "method": {"name": "HSE06, without phonons or spin–orbit coupling", "program": "dft", "known_error": "In our tests on 44 magnetic insulators of 3d metals, HSE06 missed the measured gap, mostly an edge of absorption, by 0.7 eV on average, and was usually too wide."}, "notes": ["The least direct gap is taken within one spin.", "HSE06's band edges were sought on its k-mesh, at points where the ground state's bands lie at or near their edges, and where its own levels pointed to a narrower gap. So a place that symmetry doesn't fix is usually taken from those bands, and is only rough.", "HSE06 can open a false gap in a magnetic chalcogenide, pnictide or intermetallic compound of V, Cr, Fe, Co or Ni that is really a metal, or make a real gap far too wide: in one of our tests three times the measured one.", "Excitations within a partly filled d shell can absorb light far below this gap.", "Coordinates of k are in the reciprocal axes of the conventional cell.", "The remaining notes are on the crystal's structure and ground state.", "r²SCAN+rVV10 can choose the wrong magnetic order, or give one to a crystal that really has none."], "caution": "The crystal's structure or ground state is in some doubt; see the notes after the results.", "values": {"band_gap_eV": 3.86, "gap_type": "between opposite spins", "valence_top_at": "zone-boundary point k = (0, 1, 0)", "conduction_bottom_at": "near k = (0.47, 0, 0.42)", "least_direct_gap_eV": 3.9, "least_direct_gap_at": "zone-boundary point k = (0.5, 0.5, −0.5)"}, "structure": {"cell": {"a": 6.464, "b": 16.583, "c": 11.714, "beta": 91.54}, "sites": [["Ni", "4a", 0, 0, 0], ["Ni", "4e", 0, 0.3689, 0.25], ["C", "8f", 0.0458, 0.2919, 0.9006], ["C", "8f", 0.0949, 0.1977, 0.217], ["C", "8f", 0.1235, 0.3676, 0.8758], ["C", "8f", 0.1545, 0.2245, 0.8658], ["C", "8f", 0.1807, 0.0737, 0.5643], ["C", "8f", 0.1951, 0.1272, 0.1844], ["C", "8f", 0.1951, 0.0281, 0.8963], ["N", "8f", 0.169, 0.2711, 0.1902], ["N", "8f", 0.1818, 0.4494, 0.1668], ["N", "8f", 0.2044, 0.3829, 0.3887], ["H", "8f", 0.0435, 0.4218, 0.9011], ["H", "8f", 0.0959, 0.2845, 0.5535], ["H", "8f", 0.0987, 0.1647, 0.8834], ["H", "8f", 0.1357, 0.0688, 0.208]], "relaxed_in": "r²SCAN+rVV10", "starting_structure": "a measured one from the Crystallography Open Database"}, "ground_state": {"method": "r²SCAN+rVV10", "program": "dft", "energy_above_hull_meV_per_atom": 227, "band_gap_eV": 2.59, "magnetic_order": "ferromagnetic", "kind_of_order_is_decided_in_this_method": false}, "notes_on_the_results": {"notes": ["The valence top is in the minority spin, and the conduction bottom in the other.", "The remaining notes are on the crystal's structure and ground state.", "The magnetic order is undecided, since the lowest states are too close to rank with confidence."]}, "run_times": {"this_property": ["HSE06 single point with band energies (60 atoms, 12 k-points, bands at 6 k-points, spin-polarised): 85 s on 16 vCPUs (AMD EPYC)."]}}